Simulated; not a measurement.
{"formula": "Al2GeBr8", "space_group": "C2/m", "property": "phonon spectrum", "method": {"name": "harmonic phonons by finite displacements in r²SCAN+rVV10", "program": "The DFT code for the forces and phonopy 4.13 for the interpolation, with our own scripts for the force constants and sums", "known_error": "In our tests of r²SCAN on insulators without moments, the highest optical frequency at Γ, without any longitudinal shift, was typically 1.3% from the measured one (91 crystals) and the entropy at 298 K 1.2% (62), with nine in ten within about 6 and 4%, but one soft polar mode was 30% too low."}, "notes": ["The force constants are from frozen waves at 6 distinct wavevectors, on a superlattice that is at least 12 Å across.", "The LO–TO splitting is from Born charges and ε∞ found by perturbation theory with r²SCAN.", "The optical frequencies at Γ are without the shift of the longitudinal modes.", "The sums over the modes are given whether or not the crystal survives to each temperature, and leave out anharmonicity and thermal expansion.", "An instability between the calculated wavevectors could be missed, as could a weak one to a uniform strain.", "The Debye temperature is that of a Debye spectrum with the same mean frequency, and can lie far from the usual one, which rests on the sound waves.", "The dispersion's lines are in the reciprocal axes of the conventional cell, and run from Γ up to the wave that doubles the primitive cell. A point with * is interpolated, which is least sure for the lowest branches, and can make a real mode imaginary. At ζ = 0 the longitudinal modes have their shift for that direction.", "Wavevectors q are in the reciprocal axes of the conventional cell.", "The remaining notes are on the crystal's structure and ground state.", "The gap of a halide in r²SCAN+rVV10 is typically 25 to 35% too narrow, by our tests."], "caution": "Some of these results are doubtful; see the notes after them.", "structure": {"cell": {"a": 13.546, "b": 8.077, "c": 6.407, "beta": 94.47}, "sites": [["Al", "4i", 0.1807, 0, 0.6294], ["Ge", "2a", 0, 0, 0], ["Br", "4i", 0.1771, 0, 0.2654], ["Br", "4i", 0.3418, 0, 0.7522], ["Br", "8j", 0.0927, 0.2267, 0.7466]], "relaxed_in": "r²SCAN+rVV10", "starting_structure": "a calculated one from the Open Quantum Materials Database"}, "values": {"has_imaginary_modes": false, "highest_frequency_cm-1": 461, "optical_frequencies_at_gamma_cm-1": [34, 41, 41, 48, 52, 55, 56, 59, 73, 74, 79, 89, 91, 99, 103, 109, 110, 120, 123, 129, 139, 148, 204, 207, 359, 362, 374, 376, 428, 435], "highest_longitudinal_frequency_at_gamma_cm-1": 459, "frequencies_at_zone_boundary_cm-1": {"q = (1/2, 1/2, 0)": [13, 20, 36, 36, 40, 43, 44, 48, 51, 52, 63, 73, 76, 77, 88, 91, 97, 100, 108, 112, 119, 123, 127, 146, 154, 204, 206, 358, 368, 372, 375, 435, 437], "q = (0, 0, 1/2)": [21, 30, 33, 35, 40, 45, 46, 47, 51, 60, 62, 68, 68, 81, 90, 92, 94, 100, 107, 120, 121, 125, 138, 139, 161, 205, 207, 362, 363, 380, 417, 431, 436], "q = (1, 0, 0)": [24, 24, 32, 39, 39, 41, 44, 50, 50, 52, 71, 72, 74, 76, 85, 87, 95, 101, 108, 118, 120, 121, 126, 144, 172, 205, 206, 353, 365, 370, 376, 427, 461], "q = (1/2, 1/2, 1/2)": [26, 33, 35, 39, 41, 43, 46, 47, 53, 58, 68, 69, 69, 78, 91, 92, 96, 100, 105, 117, 118, 125, 137, 141, 142, 204, 206, 360, 365, 383, 401, 434, 436], "q = (1, 0, 1/2)": [30, 36, 37, 39, 40, 43, 44, 48, 55, 55, 68, 73, 73, 77, 89, 92, 97, 100, 104, 114, 120, 123, 128, 141, 144, 204, 206, 357, 365, 386, 392, 438, 441]}, "dispersion_cm-1": {"(ζ, 0, 0)": {"ζ = 0": [0, 0, 0, 34, 41, 41, 48, 52, 55, 56, 59, 73, 74, 79, 89, 91, 99, 104, 109, 110, 120, 123, 130, 148, 172, 205, 207, 359, 362, 374, 376, 428, 459], "ζ = 1/2*": [13, 15, 27, 37, 37, 40, 47, 51, 52, 54, 65, 74, 75, 77, 86, 93, 94, 100, 109, 115, 119, 123, 128, 146, 172, 205, 206, 356, 364, 372, 376, 427, 460], "ζ = 1": [24, 24, 32, 39, 39, 41, 44, 50, 50, 52, 71, 72, 74, 76, 85, 87, 95, 101, 108, 118, 120, 121, 126, 144, 172, 205, 206, 353, 365, 370, 376, 427, 461]}, "(0, ζ, 0)": {"ζ = 0": [0, 0, 0, 34, 41, 41, 48, 52, 55, 56, 59, 73, 74, 79, 89, 91, 99, 103, 109, 110, 123, 128, 129, 139, 148, 204, 207, 359, 374, 376, 377, 428, 435], "ζ = 1/2*": [19, 26, 28, 35, 39, 41, 46, 50, 52, 53, 65, 72, 73, 79, 86, 93, 97, 100, 108, 112, 116, 126, 127, 145, 151, 204, 206, 358, 370, 373, 375, 429, 441], "ζ = 1": [24, 24, 32, 39, 39, 41, 44, 50, 50, 52, 71, 72, 74, 76, 85, 87, 95, 101, 108, 118, 120, 121, 126, 144, 172, 205, 206, 353, 365, 370, 376, 427, 461]}, "(0, 0, ζ)": {"ζ = 0": [0, 0, 0, 34, 41, 41, 48, 54, 55, 56, 59, 73, 79, 86, 89, 91, 99, 109, 110, 120, 120, 123, 137, 148, 161, 205, 207, 359, 362, 374, 414, 428, 435], "ζ = 1/4*": [14, 20, 35, 36, 38, 41, 49, 50, 51, 57, 59, 65, 80, 86, 89, 93, 94, 101, 109, 119, 123, 124, 130, 148, 161, 205, 206, 360, 363, 377, 416, 429, 436], "ζ = 1/2": [21, 30, 33, 35, 40, 45, 46, 47, 51, 60, 62, 68, 68, 81, 90, 92, 94, 100, 107, 120, 121, 125, 138, 139, 161, 205, 207, 362, 363, 380, 417, 431, 436]}}, "density_of_states": {"bin_width_cm-1": 25, "percent_of_modes": [3, 21, 13, 15, 14, 8, 2, 0, 6, 0, 0, 0, 0, 0, 7, 5, 1, 6, 0]}, "mean_frequency_cm-1": 144, "mean_frequency_by_element_cm-1": {"Al": 336, "Ge": 108, "Br": 100}, "debye_temperature_of_the_mean_frequency_K": 276, "widest_gap_cm-1": 146, "branch_groups": [{"branches": 25, "range_cm-1": [0, 179], "kinetic_energy_percent": {"Br": 84, "Ge": 12}}, {"branches": 2, "range_cm-1": [203, 207], "kinetic_energy_percent": {"Br": 99}}, {"branches": 4, "range_cm-1": [353, 417], "kinetic_energy_percent": {"Al": 81, "Br": 18}}, {"branches": 2, "range_cm-1": [427, 461], "kinetic_energy_percent": {"Al": 82, "Br": 17}}], "zero_point_energy_meV_per_atom": 26.7, "vibrational_free_energy_meV_per_atom": {"50 K": 25, "100 K": 16, "200 K": -13, "298 K": -53, "600 K": -219, "1000 K": -499}, "vibrational_entropy_J_per_K_mol_atoms": {"50 K": 10.1, "100 K": 20.8, "200 K": 34.8, "298 K": 43.8, "600 K": 60.7, "1000 K": 73.3}, "isochoric_heat_capacity_J_per_K_mol_atoms": {"50 K": 12.6, "100 K": 18.0, "200 K": 22.0, "298 K": 23.4, "600 K": 24.5, "1000 K": 24.8}, "isochoric_specific_heat_at_298_K_J_per_g_K": 0.336, "mean_on_site_force_constant_N_per_m": {"Al": 205, "Ge": 63, "Br": 77}, "rms_displacement_along_one_axis_at_298_K_Å": {"Al": 0.171, "Ge": 0.184, "Br": 0.197}, "rms_displacement_along_one_axis_at_0_K_Å": {"Al": 0.058, "Ge": 0.056, "Br": 0.058}, "rms_displacement_by_axis_at_298_K_Å": {"Al": {"a": 0.162, "b": 0.197, "c": 0.15}, "Ge": {"a": 0.165, "b": 0.22, "c": 0.158}, "Br": {"a": 0.184, "b": 0.217, "c": 0.185}}}, "ground_state": {"method": "r²SCAN+rVV10", "program": "dft", "energy_above_hull_meV_per_atom": 11, "magnetic_order": "none"}, "notes_on_the_results": {"notes": ["The zone's boundary is listed only where a wave doubles the cell. The softest mode there has 82% of its kinetic energy on Br and 11% on Ge.", "The displacements are rough, since they rest on long waves that slide layers, chains or molecules past one another.", "The remaining notes are on the crystal's structure and ground state.", "The crystal's relaxation moved far from the starting structure.", "The crystal lies 11 meV per atom above another structure of this formula, one built by analogy with a form of Al₂VCl₈, in space group C2/c."]}, "run_times": {"this_property": ["r²SCAN+rVV10 single point, 23 runs (11 atoms, 48 k-points): 20 to 46 s each on 4 vCPUs (Intel Xeon), summing to 14 min.", "r²SCAN+rVV10 single point, 69 runs (22 atoms, 24 k-points): 6 to 30 s each on 16 vCPUs, summing to 18 min.", "r²SCAN DFPT permittivity and Born charges with their ground state (11 atoms, 30 k-points, further k-points of its own for the field's response): 22 s on 16 vCPUs (Intel Xeon).", "phonopy, phonon spectrum and thermal properties from given force constants (11 atoms): 5 s on 4 vCPUs (Intel Xeon).", "phonopy, phonon density of states from given force constants (11 atoms): 2 s on 4 vCPUs (Intel Xeon).", "phonopy, phonon dispersion from given force constants (11 atoms): 1 s on 4 vCPUs (Intel Xeon).", "Together these used 5.7 vCPU-hours."]}}